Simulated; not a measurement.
{"formula": "Cu2AlBSe4", "space_group": "I-4", "property": "electric field gradients and quadrupole couplings", "method": {"name": "r²SCAN", "program": "dft", "known_error": "In our tests on 74 crystals, 83 quadrupole couplings of various elements lay typically 10% from the measured ones, and within 25% four times in five, though small ones can be far off."}, "notes": ["The gradients are for atoms at rest. Vzz is the tensor's principal value of largest size. A coupling is the size of eQVzz/h, for the isotope's tabulated quadrupole moment Q (Stone, IAEA, INDC(NDS)-0833, 2021). A site's number counts its element's sites in the structure's order.", "The remaining notes are on the crystal's structure and ground state.", "r²SCAN puts Cu's and Ag's filled d levels too high, so such a compound's gap is typically 0.6 to 1.1 eV too narrow, and can close."], "structure": {"cell": {"a": 5.424, "c": 10.442}, "sites": [["Cu", "2a", 0, 0, 0], ["Cu", "2c", 0, 0.5, 0.25], ["Al", "2b", 0, 0, 0.5], ["B", "2d", 0, 0.5, 0.75], ["Se", "8g", 0.222, 0.2754, 0.8645]], "relaxed_in": "r²SCAN", "starting_structure": "a calculated one from the Open Quantum Materials Database"}, "values": {"sites": {"Cu1": {"Vzz_1e21_V_per_m2": -0.132, "asymmetry": 0.0, "Vzz_axis": "along c", "isotope": "63Cu", "quadrupole_coupling_size_MHz": 0.704, "highest_NQR_line_MHz": 0.352}, "Cu2": {"Vzz_1e21_V_per_m2": 3.35, "asymmetry": 0.0, "Vzz_axis": "along c", "isotope": "63Cu", "quadrupole_coupling_size_MHz": 17.8, "highest_NQR_line_MHz": 8.92}, "Al": {"Vzz_1e21_V_per_m2": -0.48, "asymmetry": 0.0, "isotope": "27Al", "quadrupole_coupling_size_MHz": 1.69, "highest_NQR_line_MHz": 0.506}, "B": {"Vzz_1e21_V_per_m2": -0.019, "asymmetry": 0.0, "isotope": "11B", "quadrupole_coupling_size_MHz": 0.018, "highest_NQR_line_MHz": 0.009}, "Se": {"Vzz_1e21_V_per_m2": 20.5, "asymmetry": 0.63}}}, "ground_state": {"method": "r²SCAN", "program": "dft", "energy_above_hull_meV_per_atom": 35, "magnetic_order": "none"}, "notes_on_the_results": {"notes": ["By Löwdin's projections, Cu1's d orbitals hold 9.84 electrons, and dxy + dx²−y² − (dxz + dyz)/2 − dz² is 0.00, with z along the axis of Vzz; Cu2's d orbitals hold 9.85 electrons, and dxy + dx²−y² − (dxz + dyz)/2 − dz² is −0.01, with z along the axis of Vzz. These counts move charge from anions to cations, so they compare only between sites with like neighbours, and to about 0.03 electron. A positive imbalance makes Vzz more positive, but uneven p orbitals, which aren't counted, often outweigh it."]}, "run_times": {"this_property": ["r²SCAN single point with electric field gradients (8 atoms, 245 k-points): 14 s on 4 vCPUs (AMD EPYC).", "r²SCAN single point (8 atoms, 245 k-points): 20 s on 4 vCPUs (AMD EPYC).", "Together these used 2.3 vCPU-minutes."]}}